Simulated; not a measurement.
{"formula": "Ca2NiIr3", "space_group": "R-3m", "property": "electric field gradients and quadrupole couplings", "method": {"name": "r²SCAN", "program": "our DFT code", "known_error": "These runs use our DFT code's usual PAW data, as the ground state did."}, "notes": ["The gradients are for atoms at rest. Vzz is the tensor's principal value of largest size. A coupling is the size of eQVzz/h, for the isotope's tabulated quadrupole moment Q (Stone, IAEA, INDC(NDS)-0833, 2021).", "Spin–orbit coupling is left out, which can move the gradients at and beside Ir. In our tests it moved some heavy elements' by next to nothing, and Bi's in Bi₂Se₃ by over half.", "The gradients are those of the magnetic state, whose order, uneven filling of the orbitals or slight distortion can give a site a gradient or an asymmetry that the structure's symmetry forbids. Where it makes a site's atoms differ, the largest is given. An NQR line leaves out the hyperfine field of that order, which would split it."], "caution": "Some of these results are doubtful; see the notes after them.", "values": {"sites": {"Ca": {"Vzz_1e21_V_per_m2": -0.79, "asymmetry": 0.0, "isotope": "43Ca", "quadrupole_coupling_size_MHz": 0.775, "highest_NQR_line_MHz": 0.166}, "Ni": {"Vzz_1e21_V_per_m2": -0.08, "asymmetry": 0.0, "isotope": "61Ni", "quadrupole_coupling_size_MHz": 0.314, "highest_NQR_line_MHz": 0.157}, "Ir": {"Vzz_1e21_V_per_m2": -18.7, "asymmetry": 0.6, "Vzz_axis": "at 41° to its shortest bond (to Ni)", "isotope": "191Ir", "quadrupole_coupling_size_MHz": 369, "highest_NQR_line_MHz": 195}}}, "structure": {"cell": {"a": 5.291, "c": 12.656}, "sites": [["Ca", "6c", 0, 0, 0.3759], ["Ni", "3a", 0, 0, 0], ["Ir", "9d", 0.5, 0, 0.5]], "relaxed_in": "r²SCAN", "starting_structure": "a calculated one from the Alexandria database"}, "ground_state": {"method": "r²SCAN", "program": "our DFT code", "energy_above_hull_meV_per_atom": 4, "magnetic_order": "ferromagnetic"}, "notes_on_the_results": {"notes": ["By Löwdin's projections in our DFT code, Ir's d orbitals hold 8.05 electrons, and dxy + dx²−y² − (dxz + dyz)/2 − dz² is +0.37, with z along the axis of Vzz. These counts move charge from anions to cations, so they compare only between sites with like neighbours, and to about 0.03 electron. A positive imbalance makes Vzz more positive, but uneven p orbitals, which aren't counted, often outweigh it.", "The gradient at Ir is less sure than the known error says.", "The gradient at Ni is less sure than the known error says. In our repeats of gradients over 0.3 × 10²¹ V/m² that passed our other checks, our DFT code's and VASP's sizes differed by over a quarter at 17 of 48 sites of Ni, against 4% of the sites of most other elements.", "At Ca and Ni, a coarser mesh of k-points may change the gradient by up to a quarter, or by 0.04 × 10²¹ V/m² where it is small.", "The remaining notes are on the crystal's structure and ground state.", "DFT often gives a metal weak moments that the real one lacks, so this one's may not be real.", "Spin–orbit coupling takes the ground state's density of states at the Fermi level from 0.56 to 0.71 per eV per atom.", "Spin–orbit coupling takes the ground state's largest spin moment from 0.24 to 0.09 μB."]}, "run_times": {"this_property": ["Our DFT code, r²SCAN single point with electric field gradients (6 atoms, 16×16×16 k-mesh, spin-polarised): 3.3 min on 16 vCPUs (Intel Xeon).", "Our DFT code, r²SCAN single point with electric field gradients on a coarser k-mesh as a check (6 atoms, 12×12×12 k-mesh, spin-polarised): 88 s on 4 vCPUs (Intel Xeon).", "Our DFT code, r²SCAN single point (6 atoms, 1,024 k-points, spin-polarised): 68 s on 4 vCPUs (AMD EPYC).", "Together these used 63 vCPU-minutes."]}}